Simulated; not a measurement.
{"material": "amorphous Ge₃₄In₅Te₆₁", "family": "selector and phase-change alloys", "design": {"base": "Te", "second": "Ge", "second_percent": 34, "third": "In", "third_percent": 5, "fourth": null, "fourth_percent": 0}, "nominal_atomic_percent": {"Ge": 34.0, "In": 5.0, "Te": 61.0}, "method": "One cell of this glass, which learned potentials quenched from the melt and DFT then relaxed. One cell's values scatter about the glass's. The melts were cooled under a load, which was chosen to bring six trial glasses near their measured densities. So fast a quench leaves more disorder than a real glass has, and the composition may really crystallise or unmix. VASP then calculated the cells in r²SCAN+rVV10 at one k-point, without spin. A cell counts as relaxed if no force is over 0.15 eV/Å. A learned potential proposes how the ions follow a strain or a field, and directions in which it slides are pinned. That can leave one cell's modulus a fifth too high. The moduli are Voigt's averages, an upper bound. Neighbours are counted within 0.4 Å of the sum of their covalent radii but not across four-membered rings, and their means are over the atoms. The mean bond length averages each kind of bond's median. The formation energy is from the elements' crystals and molecules, whose runs had their own cutoff and k-meshes, with no correction. The electrons' responses are plain r²SCAN's. The spectrum is of independent electrons on a finer mesh, with the empty bands raised by HSE06's shift. Tauc's line is fitted where α is 100,000 to 400,000 per cm. The index is at 1550 nm, from that spectrum alone. The index leaves out the defects' absorption, below the Tauc gap or under 0.25 eV in r²SCAN. A nearly gapless cell's index can be a fifth from the others'.", "check_against_measurements": {"summary": "Against measurements on chalcogenide films and glasses, this method's mean error, and its root-mean-square error in a change, were: density 3% low and 4% (32 cases, and 1 with no value); Young's modulus 14% low and 20% (32 cases); index 7% high and 11% (18 cases); dielectric constant κ 4% high and 24% (8 cases, and 2 with no value); Tauc gap 22% low and 29% (27 cases). Over amorphous materials of all sorts, they were 1% high and 2% for 50 bond lengths, and 1% high and 13% for 53 coordination numbers. Between like materials the Tauc gap did no better than predicting no change. There were too few cases to judge dielectric constant κ. No formation energy or thermal conductivity was compared.", "properties": {"density": {"bar": "met", "least_change_taken_as_resolved": "10%"}, "Young's modulus": {"bar": "missed, with an error in a change of 20%, against a bar of 13% and 44% for predicting no change", "least_change_taken_as_resolved": "22%"}, "refractive index": {"bar": "missed, with an error in a change of 11%, against a bar of 3.5% and 22% for predicting no change", "least_change_taken_as_resolved": "13%"}, "mean bond length": {"bar": "missed, with an error in a change of 2.7% among films, against a bar of 2% and 22% for predicting no change", "least_change_taken_as_resolved": "4%"}, "mean coordination number": {"bar": "missed, with an error in a change of 13% (15% among films), against a bar of 10% and 69% for predicting no change", "least_change_taken_as_resolved": "17%"}}, "failed": {"Tauc gap, between like materials": "an error in a change of 29%, against a bar of 9% and 24% for predicting no change"}}, "atoms_in_the_cell": {"Ge": 34, "In": 6, "Te": 61}, "density_g_per_cm3": 5.604, "youngs_modulus_gpa": 26.754, "mean_coordination": 2.851, "mean_bond_length_angstrom": 2.766, "formation_energy_ev_per_atom": 0.008, "refractive_index": 4.623, "tauc_gap_ev": 0.515, "bulk_modulus_gpa": 19.279, "shear_modulus_gpa": 10.544, "electronic_dielectric_constant": 17.908, "hse06_gap_between_levels_at_gamma_ev": 0.706, "failures": [], "structure_from_the_learned_potential": {"cubic_cell_side_angstrom": 14.553, "positions_angstrom": {"Ge": [[4.202, 4.997, 10.349], [13.764, 0.491, 11.078], [7.957, 12.311, 10.403], [0.085, 7.876, 9.713], [4.643, 8.333, 9.334], [0.307, 10.606, 14.058], [9.461, 4.623, 0.595], [6.541, 6.607, 0.433], [11.967, 4.525, 12.815], [0.218, 6.344, 14.378], [0.158, 2.767, 1.587], [2.259, 10.077, 6.803], [1.239, 12.209, 5.85], [5.088, 1.011, 10.485], [11.855, 11.862, 11.896], [9.341, 13.391, 5.009], [2.83, 8.565, 0.998], [0.833, 3.542, 9.019], [7.327, 5.302, 3.515], [8.701, 10.928, 1.216], [3.229, 0.658, 2.688], [5.502, 1.215, 14.453], [8.213, 4.085, 11.744], [10.322, 8.989, 3.773], [1.748, 0.039, 13.371], [11.592, 8.33, 12.052], [11.451, 13.12, 8.03], [0.518, 3.441, 4.969], [6.739, 1.478, 3.748], [6.414, 9.838, 8.52], [10.216, 9.246, 8.1], [3.935, 12.027, 0.636], [3.763, 4.455, 2.216], [13.331, 8.118, 5.751]], "In": [[7.584, 6.427, 8.315], [7.78, 0.891, 7.895], [1.884, 13.85, 9.441], [5.992, 9.146, 2.844], [10.549, 5.842, 5.777], [12.396, 12.583, 0.195]], "Te": [[9.275, 11.13, 12.331], [4.805, 10.19, 6.308], [8.558, 8.398, 10.085], [12.209, 10.528, 5.744], [9.301, 0.198, 2.584], [12.281, 6.852, 3.719], [3.41, 10.325, 2.942], [3.409, 13.048, 4.669], [0.233, 8.571, 1.489], [5.163, 6.677, 4.015], [5.78, 3.339, 12.241], [4.49, 13.358, 8.59], [6.65, 9.694, 0.081], [14.34, 8.327, 12.426], [1.073, 5.061, 2.969], [7.796, 0.33, 10.728], [10.377, 0.831, 6.837], [0.071, 14.021, 7.313], [1.355, 8.019, 5.515], [10.09, 2.625, 12.95], [8.557, 6.314, 13.103], [3.735, 0.969, 6.85], [8.525, 7.939, 6.071], [3.49, 6.19, 0.041], [4.782, 6.201, 7.824], [12.58, 3.21, 5.698], [14.073, 11.606, 3.962], [12.976, 2.752, 8.612], [5.819, 14.047, 2.056], [8.718, 3.997, 9.173], [12.054, 3.067, 2.555], [12.055, 6.062, 0.337], [9.123, 13.229, 14.523], [8.579, 3.855, 5.278], [0.581, 12.629, 11.615], [2.024, 4.289, 6.86], [4.851, 7.272, 11.67], [11.611, 5.971, 10.722], [2.912, 10.128, 13.398], [14.286, 3.414, 12.623], [12.4, 6.776, 7.766], [12.078, 0.31, 2.993], [13.324, 0.979, 13.756], [11.083, 9.839, 1.161], [4.369, 2.69, 4.393], [2.276, 1.908, 10.544], [1.386, 5.577, 10.588], [2.266, 9.633, 9.423], [8.836, 6.985, 2.232], [11.267, 14.085, 10.567], [5.601, 2.677, 8.138], [12.317, 10.102, 9.943], [5.625, 11.231, 10.694], [8.023, 10.933, 3.753], [6.803, 13.976, 5.653], [8.953, 11.789, 8.002], [0.682, 1.128, 3.774], [6.774, 3.818, 1.394], [1.499, 13.165, 1.142], [4.46, 13.839, 12.847], [3.045, 2.416, 0.358]]}}, "structure_relaxed_by_dft": {"cubic_cell_side_angstrom": 14.801, "positions_angstrom": {"Ge": [[4.334, 5.071, 10.487], [14.076, 0.318, 11.183], [7.962, 12.465, 10.567], [14.793, 7.867, 9.945], [4.676, 8.406, 9.463], [0.366, 10.684, 14.218], [9.527, 4.806, 0.604], [6.304, 6.662, 0.841], [12.11, 4.589, 12.949], [0.017, 6.504, 14.567], [0.21, 2.723, 1.71], [2.276, 10.229, 7.01], [1.295, 12.368, 6.026], [5.282, 1.059, 10.778], [11.956, 12.002, 12.158], [9.527, 13.725, 5.102], [2.95, 8.582, 1.061], [0.807, 3.693, 9.091], [7.58, 5.468, 3.654], [8.858, 11.106, 1.333], [3.215, 0.568, 2.662], [5.705, 1.084, 0.033], [8.252, 4.191, 12.066], [10.589, 9.07, 3.805], [1.947, 0.036, 13.475], [11.524, 8.424, 12.142], [11.605, 13.366, 8.162], [0.472, 3.616, 5.052], [6.807, 1.392, 3.845], [6.392, 9.909, 8.535], [10.456, 9.415, 8.24], [4.01, 12.193, 0.576], [3.764, 4.399, 2.237], [13.604, 8.326, 5.824]], "In": [[7.727, 6.657, 8.561], [7.914, 0.775, 8.01], [2.023, 14.13, 9.557], [6.008, 9.583, 2.987], [10.784, 5.965, 5.86], [12.575, 12.935, 0.387]], "Te": [[9.277, 11.343, 12.584], [4.823, 10.247, 6.425], [8.909, 8.568, 10.304], [12.456, 10.741, 5.835], [9.494, 0.258, 2.616], [12.537, 7.041, 3.791], [3.368, 10.647, 2.977], [3.374, 13.126, 4.613], [0.275, 8.659, 1.453], [5.328, 6.91, 3.792], [5.852, 3.283, 12.532], [4.594, 13.7, 8.504], [6.828, 9.829, 0.218], [14.402, 8.475, 12.635], [1.067, 5.101, 2.944], [7.954, 0.274, 10.881], [10.54, 0.882, 7.008], [0.134, 14.197, 7.466], [1.378, 8.234, 5.581], [10.199, 2.728, 13.162], [8.419, 6.411, 13.433], [3.784, 1.421, 7.133], [8.655, 7.958, 6.219], [3.555, 6.134, 0.056], [4.922, 6.286, 7.913], [12.737, 3.353, 5.682], [14.375, 11.803, 4.123], [13.213, 2.874, 8.636], [5.856, 14.114, 2.189], [8.731, 4.131, 9.45], [12.321, 3.185, 2.601], [12.119, 6.277, 0.14], [9.259, 13.382, 14.793], [8.84, 3.912, 5.322], [0.788, 12.839, 11.769], [1.957, 4.564, 6.932], [5.149, 7.334, 11.761], [11.859, 6.047, 10.842], [2.966, 10.148, 13.652], [14.423, 3.402, 12.81], [12.708, 6.931, 7.803], [12.242, 0.396, 2.923], [13.632, 0.875, 13.806], [11.269, 10.043, 1.289], [4.512, 2.665, 4.609], [2.387, 2.041, 10.452], [1.45, 5.657, 10.762], [2.26, 9.656, 9.601], [9.069, 7.132, 2.292], [11.521, 14.249, 10.742], [6.006, 2.827, 8.378], [12.451, 10.272, 10.165], [5.528, 11.519, 10.551], [8.209, 11.141, 3.885], [6.915, 14.197, 5.738], [9.128, 11.982, 8.23], [0.765, 1.254, 4.004], [6.9, 3.937, 1.58], [1.605, 13.462, 1.027], [4.668, 14.042, 13.08], [3.222, 2.392, 0.416]]}}, "run_times": ["melt and quench on a learned NEP in LAMMPS, and an anneal on PET-MAD-S 1.6, 6 runs (99 to 101 atoms): 949 to 1,582 s each on 4 vCPUs (AMD EPYC).", "r²SCAN+rVV10 relaxation in VASP, 5 runs (99 to 101 atoms): 799 to 1,123 s each on 16 vCPUs (AMD EPYC, Intel Xeon).", "r²SCAN response to a field in VASP, with no result, 2 runs: 185 to 9,194 s each on 16 vCPUs (AMD EPYC).", "r²SCAN+rVV10 elastic constants in VASP, 5 runs (99 to 101 atoms): 889 to 1,671 s each on 16 vCPUs (AMD EPYC).", "HSE06 levels in VASP, 3 runs (99 to 101 atoms): 221 to 257 s each on 16 vCPUs (AMD EPYC).", "r²SCAN optical spectrum in VASP, 3 runs (99 to 101 atoms): 561 to 652 s each on 16 vCPUs (AMD EPYC, Intel Xeon).", "r²SCAN response to a field in VASP (101 atoms): 3,660 s on 16 vCPUs (AMD EPYC).", "r²SCAN+rVV10 force constants in VASP (101 atoms): 636 s on 16 vCPUs (AMD EPYC)."]}